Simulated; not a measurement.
{"formula": "Ni3ZnB2", "space_group": "C2/m", "property": "surface energy and work function", "of": {"face": "(0 0 1)", "termination": "Zn, with Ni at 1.52 Å beneath it as cut"}, "method": {"name": "r²SCAN on a slab", "program": "dft", "known_error": "In our r²SCAN tests, work functions were 0.2 eV too low on average and up to 0.7 (37 faces of 16 crystals), and five elements' mean surface energies within 21% of measurement; compounds' are untested."}, "notes": ["The slab has no spin, so any moment that Ni would take up at the face is left out.", "The surface stress is rough: in our test on one face of a metal, it went from 0.8 to 1.9 N/m with the mesh and the thickness.", "The cut breaks 44.6 Ni–Zn (2.54 to 2.59 Å) and 22.3 Zn–Zn (2.56 to 2.64 Å) bonds per nm², for the two new faces together.", "The slab is bare and stoichiometric. A learned potential (PET-OMat) chose its cut and starting positions, from which r²SCAN relaxed it. A reconstruction may have been missed, and no other thickness was tried."], "caution": "The crystal's structure or ground state is in some doubt; see the notes after the results.", "structure": {"cell": {"a": 9.426, "b": 2.854, "c": 8.358, "beta": 101.36}, "sites": [["Ni", "4i", 0.0054, 0, 0.2105], ["Ni", "4i", 0.1383, 0, 0.502], ["Ni", "4i", 0.282, 0, 0.2482], ["Zn", "4i", 0.3617, 0, 0.9753], ["B", "4i", 0.3434, 0, 0.6852], ["B", "4i", 0.4847, 0, 0.3872]], "relaxed_in": "r²SCAN", "starting_structure": "a measured one from the Crystallography Open Database", "slab": {"atoms": 24, "thickness_A": 16.4, "surface_cell": {"a": 2.85, "b": 4.92, "gamma": 106.8}}}, "values": {"surface_energy_J_per_m2": 1.89, "work_function_eV": 3.74, "tensile_surface_stress_averaged_over_directions_N_per_m": 1.4, "outer_atoms_move_out_from_slab_middle_A": {"Zn": -0.14}}, "ground_state": {"method": "r²SCAN", "program": "dft", "energy_above_hull_meV_per_atom": 0, "magnetic_order": "none"}, "notes_on_the_results": {"notes": ["The remaining notes are on the crystal's structure and ground state.", "Learned potentials relaxed some other structures of this formula and put them higher, and DFT didn't calculate them, so one may still be lower."]}, "run_times": {"this_property": ["The learned potential PET-OMat, first guess at the structure, which DFT may not use (12 atoms): 11 s on 4 vCPUs (Intel Xeon).", "The learned potential PET-OMat, screening and relaxations of candidate slabs, 3 runs (at most 112 atoms): from 74 s (1 face) to 6.2 min (15 faces) on 16 vCPUs (AMD EPYC), summing to 9.6 min.", "r²SCAN relaxation in a fixed cell (24 atoms, 104 k-points, cell with vacuum, 5 steps): 85 s on 4 vCPUs (Intel Xeon 6975P-C).", "r²SCAN relaxation in a fixed cell, 2 runs (36 atoms, 65 k-points, cell with vacuum, 5 steps): 46 to 52 s each on 16 vCPUs.", "r²SCAN single point, 2 runs: 1.8 min (12 atoms, 1,672 k-points) and 3.1 min (24 atoms, 209 k-points, cell with vacuum) on 4 vCPUs (Intel Xeon).", "r²SCAN single point, 4 runs: from 21 s (12 atoms, 1,995 k-points) to 60 s (36 atoms, 133 k-points, cell with vacuum) on 16 vCPUs, summing to 2.8 min.", "Together these used 4.2 vCPU-hours.", "These runs were for 3 cuts of its faces together."]}}